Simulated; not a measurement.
{"formula": "Sr8CoFe7O24", "space_group": "Pm-3m", "property": "orbital make-up of the electronic states", "method": {"name": "r²SCAN+U (U = 2.3 eV on Co and 2.5 eV on Fe), with Löwdin's projections of the states", "program": "our DFT code", "known_error": "In our tests on eleven compounds of Cr to Ni, VASP's U, which acts on other orbitals than our DFT code's, gave the d states 1 to 9 points more of the valence edge, in one made the lowest empty state another band's, and moved the d states' centre up by up to 0.4 eV and the anion's p down by up to 0.6 in the five where those were compared, while another choice of orbitals often changes a share by 10 to 60% of itself."}, "notes": ["Our DFT code projects the states on free atoms' orbitals, made orthogonal by Löwdin's method, and our own script averages over energy, so counts and shares are approximate.", "A shell's centre is the mean energy of the middle 80% of its filled states, over all its element's atoms, and its marks are the means around their 10% and 90% points. Its count includes its share of the bonds, so a formally empty shell has one too.", "What a shell has below the lowest energy that is counted, as in the 2s bands of N, O and F, is left out, so its count can be short.", "Energies are from the Fermi level, and states are counted down to −12 eV. A shell may have gaps between its marks, so its centre is a mean and needn't be a level. Weight in a distant band can pull a mark far out, and the centre too.", "The U lowers the filled states of the shell that it acts on and raises the empty ones, so these figures depend on its size.", "Densities of states are of both spins, and are converged to about 5%, except beside narrow peaks and in dips. Those at the Fermi level are averaged over about 0.1 eV, so beside a steep edge they take in its tail.", "The rest of the states lies in shells that aren't named, such as most elements' outer s, or in no orbital, as between the atoms. Most metals' empty p shells aren't projected on, so their neighbours' counts and shares take in part of that weight.", "The empty d shell of Sr is projected on for the shares, and not for the counts.", "The d shell of Sr is wide enough to take in part of the neighbours' states, so its weight at the Fermi level can be too high.", "The remaining notes are on the crystal's structure and ground state.", "r²SCAN+U can choose the wrong magnetic order, or give one to a crystal that really has none."], "caution": "The crystal's structure or ground state is in some doubt; see the notes after the results.", "structure": {"cell": {"a": 7.693}, "sites": [["Sr", "8g", 0.2493, 0.2493, 0.2493], ["Co", "1a", 0, 0, 0], ["Fe", "1b", 0.5, 0.5, 0.5], ["Fe", "3c", 0, 0.5, 0.5], ["Fe", "3d", 0.5, 0, 0], ["O", "6e", 0.2518, 0, 0], ["O", "6f", 0.2498, 0.5, 0.5], ["O", "12h", 0.2498, 0.5, 0]], "relaxed_in": "r²SCAN+U (U = 2.3 eV on Co and 2.5 eV on Fe)", "starting_structure": "a calculated one from the Materials Project"}, "values": {"filled_shells": {"Co 3d": {"electrons_per_atom": 6.7, "centre_eV": -5.29, "lower_mark_eV": -7.3, "upper_mark_eV": -1.6}, "Fe 3d": {"electrons_per_atom": 5.6, "centre_eV": -6.05, "lower_mark_eV": -7.4, "upper_mark_eV": -2.4}, "O 2p": {"electrons_per_atom": 5.1, "centre_eV": -2.6, "lower_mark_eV": -5.6, "upper_mark_eV": -0.8}}, "states_at_the_fermi_level_per_eV_per_atom": 0.12, "mean_states_per_eV_per_atom_in_ranges_from_the_fermi_level": {"−1.5 to 0 eV": 0.66, "−0.3 to 0 eV": 0.19, "0 to 0.3 eV": 0.11, "0 to 1.5 eV": 0.16}, "shares_at_the_fermi_level_percent": {"O 2p": 75, "Fe 3d": 17, "Co 3d": 2, "the rest": 5}, "states_at_the_fermi_level_per_eV_per_atom_of_its_element": {"Sr 4d": 0.002, "Co 3d": 0.11, "Fe 3d": 0.11, "O 2p": 0.14}}, "ground_state": {"method": "r²SCAN+U", "program": "our DFT code", "energy_above_hull_meV_per_atom": 11, "magnetic_order": "ferromagnetic"}, "notes_on_the_results": {"notes": ["Within 1.5 eV of the Fermi level the density of states, per eV and atom and averaged over about 0.1 eV, is highest (1.17) at −1.35 eV. It stays above half of that from −2.83 to −0.68 eV, which reaches beyond those 1.5 eV. Within 1.5 eV of the Fermi level it is lowest (0.089) at +0.35 eV.", "The remaining notes are on the crystal's structure and ground state.", "The Co and Fe ions lie on a symmetry axis and, by a rough count from the net moment, may have their d level partly filled, and no run started from a Jahn–Teller distortion that alternates from ion to ion. So r²SCAN+U could have missed a gap that needs such a distortion, or an order of the orbitals or charges.", "The electrons with a U may settle in several states, and this is the lowest that a search found in this cell.", "The crystal comes out as a metal with its U, which suits insulators: a U favours moments, and an order of charges or orbitals that would open a gap can be missed."]}, "run_times": {"this_property": ["Our DFT code, r²SCAN+U single point with density of states, 2 runs (40 atoms, 5×5×5 k-mesh, 9×9×9 k-mesh for the density of states, spin-polarised): 3.6 to 4.3 min each on 16 vCPUs (Intel Xeon).", "Of these, the runs added for the analysis of the shells (methods run: r²SCAN+U) used 58 vCPU-minutes.", "Of these, the runs added for the analysis of the Fermi level (methods run: r²SCAN+U) used 69 vCPU-minutes.", "A calculation may also rest on runs that weren't added for it."]}}